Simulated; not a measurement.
{"formula": "NaIn(TeO3)2", "space_group": "Pbca", "property": "orbital make-up of the electronic states", "method": {"name": "r²SCAN, with Löwdin's projections of the states", "program": "our DFT code", "known_error": "In our tests on 61 crystals, our DFT code and VASP agreed within 0.05 eV on a centre and 1 point on a share nine times in ten, but another choice of orbitals often changes a share by 10 to 60% of itself, and typically moves a centre by 0.1 eV, or by 0.3 for an early metal's d and 0.7 for a metal's p."}, "notes": ["Our DFT code projects the states on free atoms' orbitals, made orthogonal by Löwdin's method, and our own script averages over energy, so counts and shares are approximate.", "A shell's centre is the mean energy of the middle 80% of its filled states, over all its element's atoms, and its marks are the means around their 10% and 90% points. Its count includes its share of the bonds, so a formally empty shell has one too.", "What a shell has below the lowest energy that is counted, as in the 2s bands of N, O and F, is left out, so its count can be short.", "Energies are from the valence-band top, and states are counted down to −12 eV, or −17 for In 5s and Te 5s. A shell may have gaps between its marks, so its centre is a mean and needn't be a level. Weight in a distant band can pull a mark far out, and the centre too.", "The shares of the highest filled and the lowest empty state are means over any states that are degenerate with them. Those within 0.3 eV can differ, since a flatter band nearby can outweigh that state.", "The rest of the states lies in shells that aren't named, such as most elements' outer s, or in no orbital, as between the atoms. Most metals' empty p shells aren't projected on, so their neighbours' counts and shares take in part of that weight.", "These states are calculated without spin–orbit coupling, which would split In 5p and Te 5p.", "The remaining notes are on the crystal's structure and ground state.", "The gap in r²SCAN is typically 20 to 30% too narrow, by our tests."], "structure": {"cell": {"a": 8.314, "b": 13.644, "c": 10.667}, "sites": [["Na", "8c", 0.1072, 0.1423, 0.2675], ["In", "8c", 0.2055, 0.0136, 0.0031], ["Te", "8c", 0.0305, 0.0813, 0.7183], ["Te", "8c", 0.1529, 0.745, 0.0176], ["O", "8c", 0.001, 0.5134, 0.6269], ["O", "8c", 0.0989, 0.7329, 0.6837], ["O", "8c", 0.1047, 0.5325, 0.1338], ["O", "8c", 0.1594, 0.1683, 0.0463], ["O", "8c", 0.1839, 0.5555, 0.8304], ["O", "8c", 0.236, 0.1385, 0.4757]], "relaxed_in": "r²SCAN", "starting_structure": "a measured one from the Crystallography Open Database"}, "values": {"filled_shells": {"In 5s": {"electrons_per_atom": 0.5, "centre_eV": -5.43, "lower_mark_eV": -7.7, "upper_mark_eV": -3.0}, "In 5p": {"electrons_per_atom": 0.7, "centre_eV": -3.88, "lower_mark_eV": -6.3, "upper_mark_eV": -1.8}, "Te 5s": {"electrons_per_atom": 1.3, "centre_eV": -7.98, "lower_mark_eV": -10.0, "upper_mark_eV": -0.7}, "Te 5p": {"electrons_per_atom": 1.9, "centre_eV": -4.04, "lower_mark_eV": -5.8, "upper_mark_eV": -1.0}, "O 2p": {"electrons_per_atom": 5.0, "centre_eV": -2.45, "lower_mark_eV": -5.5, "upper_mark_eV": -0.7}}, "shares_within_0.3_eV_of_the_valence_band_top_percent": {"O 2p": 73, "Te 5s": 12, "Te 5p": 11, "the rest": 3}, "shares_within_0.3_eV_of_the_conduction_band_bottom_percent": {"Te 5p": 48, "O 2p": 21, "In 5s": 10, "In 5p": 1, "Te 5s": 1, "the rest": 19}, "shares_of_the_highest_filled_state_percent": {"O 2p": 70, "Te 5p": 13, "Te 5s": 13, "the rest": 4}, "shares_of_the_lowest_empty_state_percent": {"Te 5p": 42, "O 2p": 19, "In 5s": 11, "the rest": 27}}, "ground_state": {"method": "r²SCAN", "program": "our DFT code", "energy_above_hull_meV_per_atom": 0, "magnetic_order": "none"}, "run_times": {"this_property": ["Our DFT code, r²SCAN single point with density of states (80 atoms, 3×3×3 k-mesh, 168-point k-mesh for the density of states): 9.6 min on 16 vCPUs (Intel Xeon)."]}}